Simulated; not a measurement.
{"formula": "SrCoRuO5", "space_group": "C2/c", "property": "orbital make-up of the electronic states", "method": {"name": "r²SCAN+U (U = 2.3 eV on Co), with Löwdin's projections of the states", "program": "our DFT code", "known_error": "In our tests on eleven compounds of Cr to Ni, VASP's U, which acts on other orbitals than our DFT code's, gave the d states 1 to 9 points more of the valence edge, in one made the lowest empty state another band's, and moved the d states' centre up by up to 0.4 eV and the anion's p down by up to 0.6 in the five where those were compared, while another choice of orbitals often changes a share by 10 to 60% of itself."}, "notes": ["Our DFT code projects the states on free atoms' orbitals, made orthogonal by Löwdin's method, and our own script averages over energy, so counts and shares are approximate.", "A shell's centre is the mean energy of the middle 80% of its filled states, over all its element's atoms, and its marks are the means around their 10% and 90% points. Its count includes its share of the bonds, so a formally empty shell has one too.", "What a shell has below the lowest energy that is counted, as in the 2s bands of N, O and F, is left out, so its count can be short.", "Energies are from the valence-band top, and states are counted down to −12 eV. A shell may have gaps between its marks, so its centre is a mean and needn't be a level. Weight in a distant band can pull a mark far out, and the centre too.", "The U lowers the filled states of the shell that it acts on and raises the empty ones, so these figures depend on its size.", "The shares of the highest filled and the lowest empty state are means over any states that are degenerate with them. Those within 0.3 eV can differ, since a flatter band nearby can outweigh that state.", "The rest of the states lies in shells that aren't named, such as most elements' outer s, or in no orbital, as between the atoms. Most metals' empty p shells aren't projected on, so their neighbours' counts and shares take in part of that weight.", "The empty d shell of Sr is projected on for the shares, and not for the counts.", "The d shell of Sr is wide enough to take in part of the neighbours' states, so its weight in the filled states can be too high.", "The remaining notes are on the crystal's structure and ground state.", "r²SCAN+U can choose the wrong magnetic order, or give one to a crystal that really has none."], "caution": "The crystal's structure or ground state is in some doubt; see the notes after the results.", "structure": {"cell": {"a": 6.588, "b": 9.244, "c": 7.278, "beta": 111.84}, "sites": [["Sr", "4e", 0, 0.3326, 0.25], ["Co", "4e", 0, 0.6835, 0.25], ["Ru", "4a", 0, 0, 0], ["O", "4e", 0, 0.0677, 0.25], ["O", "8f", 0.094, 0.1935, 0.598], ["O", "8f", 0.1954, 0.4408, 0.9267]], "relaxed_in": "r²SCAN+U (U = 2.3 eV on Co)", "starting_structure": "a calculated one from the Alexandria database"}, "values": {"filled_shells": {"Co 3d": {"electrons_per_atom": 6.9, "centre_eV": -4.89, "lower_mark_eV": -7.2, "upper_mark_eV": -1.4}, "Ru 4d": {"electrons_per_atom": 5.5, "centre_eV": -4.59, "lower_mark_eV": -7.0, "upper_mark_eV": -0.9}, "O 2p": {"electrons_per_atom": 5.0, "centre_eV": -3.44, "lower_mark_eV": -6.4, "upper_mark_eV": -1.3}}, "shares_within_0.3_eV_of_the_valence_band_top_percent": {"O 2p": 54, "Ru 4d": 39, "Co 3d": 2, "Sr 4d": 2, "the rest": 3}, "shares_within_0.3_eV_of_the_conduction_band_bottom_percent": {"Ru 4d": 64, "O 2p": 31, "Co 3d": 1, "Sr 4d": 1, "the rest": 2}, "shares_of_the_highest_filled_state_percent": {"O 2p": 56, "Ru 4d": 39, "Sr 4d": 1, "the rest": 3}, "shares_of_the_lowest_empty_state_percent": {"Ru 4d": 66, "O 2p": 29, "Co 3d": 1, "Sr 4d": 1, "the rest": 3}, "other_spins_edge_below_the_valence_band_top_eV": 0.73, "other_spins_edge_above_the_conduction_band_bottom_eV": 0.38, "top_and_bottom_have_opposite_spins": true}, "ground_state": {"method": "r²SCAN+U", "program": "our DFT code", "energy_above_hull_meV_per_atom": 37, "magnetic_order": "ferrimagnetic"}, "notes_on_the_results": {"notes": ["The remaining notes are on the crystal's structure and ground state.", "The electrons with a U may settle in several states, and this is the lowest that a search found in this cell.", "The crystal has moments on Ru, which has no U, and in our tests on such compounds the gap in r²SCAN+U was typically a third of HSE06's.", "The ground state leaves out spin–orbit coupling, which is strong on Ru, and can change or remove the moments, and with them the order and any gap."]}, "run_times": {"this_property": ["Our DFT code, r²SCAN+U single point with density of states, 2 runs (16 atoms, 180 k-points, 968-point k-mesh for the density of states, spin-polarised): 80 to 83 s each on 16 vCPUs (AMD EPYC).", "Of these, the runs added for the analysis of the shells (methods run: r²SCAN+U) used 21 vCPU-minutes.", "Of these, the runs added for the analysis of the band edges (methods run: r²SCAN+U) used 22 vCPU-minutes.", "A calculation may also rest on runs that weren't added for it."]}}